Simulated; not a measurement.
{"formula": "CsK2SbS4", "space_group": "I-42m", "property": "spin–orbit splittings at the band edges", "method": {"name": "r²SCAN with spin–orbit coupling", "program": "dft", "known_error": "In our tests on 11 semiconductors with no atom heavier than tellurium, r²SCAN's split-off energies were typically 5% under the measured ones (in Carrier and Wei, arXiv:cond-mat/0403409), while its gaps are usually too narrow, and its spin splittings have had only one test against measurement (Sakano et al., arXiv:1205.3005)."}, "notes": ["The bands, and so the gap, were made self-consistent with spin–orbit coupling, with no atom moved.", "Coordinates of k are in the reciprocal axes of the conventional cell.", "The remaining notes are on the crystal's structure and ground state.", "The gap in r²SCAN+rVV10 is typically 20 to 30% too narrow, by our tests."], "values": {"r²SCAN_gap_without_the_coupling_eV": 2.8, "r²SCAN_gap_with_the_coupling_eV": 2.79, "valence_top_at": "zone-boundary point k = (0, 0, 1)", "conduction_bottom_at": "zone-boundary point k = (0, 0, 1)", "valence_spin_splitting_meV": 0, "valence_spin_splitting_coefficient_α_eV_Å": "under 0.05", "conduction_spin_splitting_meV": 0, "conduction_spin_splitting_coefficient_α_eV_Å": "under 0.05"}, "structure": {"cell": {"a": 7.937, "c": 8.725}, "sites": [["Cs", "2a", 0, 0, 0], ["K", "4d", 0, 0.5, 0.25], ["Sb", "2b", 0, 0, 0.5], ["S", "8i", 0.1747, 0.1747, 0.3534]], "relaxed_in": "r²SCAN+rVV10", "starting_structure": "a calculated one from the Alexandria database"}, "ground_state": {"method": "r²SCAN+rVV10", "program": "dft", "energy_above_hull_meV_per_atom": 55, "magnetic_order": "none"}, "notes_on_the_results": {"notes": ["Without the coupling, the valence edge at the zone-boundary point k = (0, 0, 1) has three levels within 127 meV. With it, the second pair of levels there lies 22 meV lower than the first, and the third 142 meV lower. The closest fit to one threefold level has a split-off energy of 37 meV. That doesn't count as a value, since unrelated levels can fit so small an energy by chance.", "Without the coupling, the conduction edge isn't a threefold level that lies clear of the other bands, so it gets no split-off energy.", "Spins at the valence edge: the band's two branches lie within 1 meV of each other. Near the zone-boundary point k = (0, 0, 1) they have no splitting that is linear in k, or one with a coefficient under 0.05 eV Å. The fit gives about 0.013, which is too small to be resolved here.", "Spins at the conduction edge: the band's two branches lie within 1 meV of each other. Near the zone-boundary point k = (0, 0, 1) they have no splitting that is linear in k, or one with a coefficient under 0.05 eV Å. The fit gives about 0.005, which is too small to be resolved here."]}, "run_times": {"this_property": ["r²SCAN single point, 2 runs (8 atoms): 9 s (32 k-points) and 19 s (192 k-points) on 4 vCPUs (Intel Xeon).", "r²SCAN single point with band energies, 2 runs (8 atoms, 32 k-points): 10 s (bands at 3 k-points) and 22 s (bands at 37 k-points) on 4 vCPUs (Intel Xeon).", "r²SCAN+SOC single point with band energies (8 atoms, 32 k-points, with a search for the band edges over many further k-points): 16 s on 16 vCPUs (AMD EPYC).", "Together these used 8.3 vCPU-minutes."]}}